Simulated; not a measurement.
{"formula": "Ba2MgPd4Sn3", "space_group": "P-4m2", "property": "Mössbauer parameters", "of": {"nucleus": "119Sn"}, "method": {"name": "r²SCAN", "program": "dft", "known_error": "In our tests its isomer shifts missed 27 measured ones by 0.12 mm/s on average, and its splittings were typically a quarter off, and too large for tin(II)."}, "notes": ["The parameters are for atoms at rest. Velocities are for the γ ray of 23.87 keV. The splitting has the sign of eQVzz, for the excited level's tabulated quadrupole moment Q of −132 mb (Stone, IAEA, INDC(NDS)-0833, 2021). A site's number counts its element's sites in the structure's order.", "The isomer shift is against CaSnO₃ or SnO₂, from the density at the nucleus by a straight line that is fitted to the measured shifts of 27 sites. How well it ranks similar crystals hasn't been tested.", "Spin–orbit coupling is left out, which can move the gradients at and beside Sn. In our tests it moved some heavy elements' by next to nothing, and Bi's in Bi₂Se₃ by over half."], "values": {"sites": {"Sn1": {"isomer_shift_mm_per_s": 1.83, "quadrupole_splitting_mm_per_s": 0.33, "Vzz_1e21_V_per_m2": -3.99, "asymmetry": 0, "Vzz_axis": "along c"}, "Sn2": {"isomer_shift_mm_per_s": 1.9, "quadrupole_splitting_mm_per_s": -0.04, "Vzz_1e21_V_per_m2": 0.42, "asymmetry": 0.53, "Vzz_axis": "at right angles to c"}}, "mean_isomer_shift_mm_per_s": 1.88}, "structure": {"cell": {"a": 4.731, "c": 10.847}, "sites": [["Ba", "2g", 0, 0.5, 0.2553], ["Mg", "1a", 0, 0, 0], ["Pd", "1c", 0.5, 0.5, 0.5], ["Pd", "1d", 0, 0, 0.5], ["Pd", "2g", 0, 0.5, 0.8724], ["Sn", "1b", 0.5, 0.5, 0], ["Sn", "2g", 0, 0.5, 0.6192]], "relaxed_in": "r²SCAN", "starting_structure": "a calculated one from the Alexandria database"}, "ground_state": {"method": "r²SCAN", "program": "dft", "energy_above_hull_meV_per_atom": 41, "magnetic_order": "none"}, "notes_on_the_results": {"notes": ["At Sn2, a coarser mesh of k-points changes the quadrupole splitting by 0.01 mm/s.", "By Löwdin's projections, Sn1's valence shell holds 1.44 s and 3.09 p electrons, of which the p orbital along the axis of Vzz holds 1.00 electrons, and the two across it 1.04 each on average; Sn2's valence shell holds 1.40 s and 2.77 p electrons, of which the p orbital along the axis of Vzz holds 0.92 electrons, and the two across it 0.92 each on average. These counts move charge from anions to cations, so they compare only between sites with like neighbours, and to about 0.03 electron. In our tests an imbalance of under 0.2 electron followed the gradient poorly. In a few test crystals an s electron was worth about +3.6 mm/s of shift, and a p electron −0.4."]}, "run_times": {"this_property": ["r²SCAN single point with electric field gradients, 2 runs (10 atoms): 18 s (768 k-points) and 33 s (1,620 k-points) on 16 vCPUs (AMD EPYC).", "r²SCAN single point (10 atoms, 384 k-points): 52 s on 4 vCPUs (AMD EPYC).", "Together these used 17 vCPU-minutes."]}}